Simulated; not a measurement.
{"formula": "Li2ScNpTe4", "space_group": "P2/m", "property": "relaxed structure and formation energy", "method": {"name": "r²SCAN+rVV10", "program": "dft", "known_error": "On compounds of Pa to Cm in our tests, with or without rVV10, it missed over 50 measured formation enthalpies by 0.07 to 0.08 eV per atom and 147 volumes by 2.2% on average. Its competing phases and elements may have used any of our builds."}, "notes": ["A learned potential took the relaxation's first steps, and DFT finished it. No distortion of lower symmetry was looked for, except any that an order of spins or orbitals brings, so the crystal may be unstable against one.", "The values with spin–orbit coupling rest on a further run, with no atom moved and the spins started along c. All the others leave it out. With Pa to Cm we haven't tested the coupling's effect on the formation energy against measurement, and it can differ much between functionals and between programs.", "In our tests the cohesive energies of 22 transition metals missed by 0.4 eV per atom on average, and a compound carries its elements' errors in proportion.", "In our tests the cohesive energies of Th to Cm missed by up to 1 eV per atom.", "A label such as Li1 counts that element's sites, in the structure's order.", "The formation energy is relative to bcc Li, hcp Sc (ferromagnetic in r²SCAN+rVV10, unlike the real metal; the moments lower that metal by about 40 meV per Sc atom), α-Np and trigonal Te.", "Our list of phases has no other structure of this formula, so none was compared.", "A partly filled 5f shell has several states in r²SCAN, and a calculation can end in one that is up to 0.1 eV per atom above the lowest, with another gap and another ranking of the magnetic orders.", "The moments on neptunium are the spins alone, without the orbital moment, which opposes the spin and is usually as large or larger. The real moments on neptunium, and their order, may be quite different, or they may vanish.", "Neptunium has no stable isotope, so this crystal is radioactive.", "With spin–orbit coupling a gap in r²SCAN+rVV10 is usually too narrow, so it needn't be nearer the real one than the gap without.", "r²SCAN+rVV10 can choose the wrong magnetic order, or give one to a crystal that really has none."], "caution": "Some of these results are doubtful; see the notes after them.", "structure": {"cell": {"a": 7.443, "b": 4.288, "c": 7.402, "beta": 109.43}, "sites": [["Li", "1a", 0, 0, 0], ["Li", "1e", 0.5, 0.5, 0], ["Sc", "1f", 0, 0.5, 0.5], ["Np", "1g", 0.5, 0, 0.5], ["Te", "2m", 0.234, 0, 0.7476], ["Te", "2n", 0.2319, 0.5, 0.2433]], "relaxed_in": "r²SCAN+rVV10", "before_relaxation": {"source": "a calculated one from the Alexandria database", "space_group": "P2/m", "cell": {"a": 7.404, "b": 4.277, "c": 7.434, "beta": 109.38}, "sites": [["Li", "1a", 0, 0, 0], ["Li", "1e", 0.5, 0.5, 0], ["Sc", "1f", 0, 0.5, 0.5], ["Np", "1g", 0.5, 0, 0.5], ["Te", "2m", 0.2368, 0, 0.7476], ["Te", "2n", 0.2353, 0.5, 0.2446]]}}, "values": {"formation_energy_eV_per_atom": -1.319, "energy_above_hull_meV_per_atom": 33, "cohesive_energy_eV_per_atom": 4.12, "band_gap_eV": 0.24, "gap_is_direct": false, "least_direct_gap_eV": 0.34, "density_g_per_cm3": 6.01, "volume_Å3_per_atom": 27.85, "magnetic_order": "ferromagnetic", "kind_of_order_is_decided_in_this_method": true, "net_moment_μB_per_formula_unit": 4.0, "formation_energy_with_spin_orbit_eV_per_atom": -1.287, "band_gap_with_spin_orbit_eV": 0.0, "dimensions_of_bonding": 3, "is_polar": false, "nearest_neighbours_Å": {"Li–Te": 2.95, "Sc–Te": 2.96, "Np–Te": 3.11}, "neighbours": {"Li1": "6 Te (2 at 2.95 and 4 at 2.96 Å) [LiTe₆ octahedron]", "Li2": "6 Te (4 at 3.09 and 2 at 3.10 Å) [LiTe₆ octahedron, angles 87 to 93°]", "Sc": "6 Te (2 at 2.96 and 4 at 2.98 Å) [ScTe₆ octahedron]", "Np": "6 Te at 3.11 Å [NpTe₆ octahedron]", "Te1": "3 Li (1 at 2.95 and 2 at 3.09 Å), 2 Sc at 2.98 Å and 1 Np at 3.11 Å", "Te2": "3 Li (2 at 2.96 and 1 at 3.10 Å), 1 Sc at 2.96 Å and 2 Np at 3.11 Å"}, "lowest_mixture_of_other_formulas": [{"formula": "LiScTe2", "space_group": "P-3m1", "share_of_atoms": 0.5, "formation_energy_eV_per_atom": -1.395, "structure_is_from": "OQMD"}, {"formula": "Np2Te3", "space_group": "Pnma", "share_of_atoms": 0.312, "formation_energy_eV_per_atom": -1.386, "structure_is_by_analogy": true}, {"formula": "Li2Te", "space_group": "Fm-3m", "share_of_atoms": 0.188, "formation_energy_eV_per_atom": -1.178, "structure_is_from": "the Materials Project"}], "energy_above_that_mixture_meV_per_atom": 33}, "notes_on_the_results": {"notes": ["The hull is built from a list of measured and predicted phases of these elements, in the same method. Most of those were relaxed by a learned potential and then loosely by DFT, which in a few left the potential's cell as it was. Where a further search of such a phase's structure and magnetic order ended lower and lowers the hull, that result counts.", "Through its 6 Te, Li1 shares edges with 6 Li, 4 Sc and 2 Np, and corners with 6 Np. Through its 6 Te, Li2 shares edges with 6 Li, 2 Sc and 4 Np, and corners with 6 Sc. Through its 6 Te, Sc shares edges with 6 Li, 2 Sc and 4 Np, and corners with 6 Li. Through its 6 Te, Np shares edges with 6 Li, 4 Sc and 2 Np, and corners with 6 Li.", "The band gap is indirect, from the zone-boundary point k = (0, 0, 0.5) to Γ. Both edges of the gap belong to the majority spin. The least direct gap within one spin lies at Γ. Here k is in the reciprocal axes of the conventional cell.", "With spin–orbit coupling it has no gap, as the valence and conduction bands, of both spins together, touch.", "In r²SCAN+rVV10, a gap as narrow as this crystal's is often half the real one, or less."]}, "run_times": {"relaxation_and_ground_state": ["The learned potential PET-OMat, first guess at the structure, which DFT may not use (8 atoms): 8 s on 4 vCPUs (AMD EPYC).", "r²SCAN+rVV10 single point, 5 runs (8 atoms, spin-polarised): from 40 s (80 k-points, light settings) to 98 s (48 k-points) on 4 vCPUs (Intel Xeon), summing to 4.9 min.", "r²SCAN+rVV10 single point, 12 runs (spin-polarised): from 14 s (16 atoms, 40 k-points, light settings) to 4.5 min (16 atoms, 84 k-points) on 16 vCPUs (Intel Xeon), summing to 14 min.", "r²SCAN+rVV10 relaxation, 2 runs (spin-polarised): 91 s (8 atoms, 168 k-points, 6 steps) and 2.8 min (16 atoms, 84 k-points, 5 steps) on 16 vCPUs.", "r²SCAN+rVV10 relaxation (16 atoms, 84 k-points, spin-polarised, 5 steps): 6.2 min on 32 vCPUs (Intel Xeon).", "r²SCAN+rVV10 single point with band energies, 2 runs (8 atoms, 168 k-points, spin-polarised): 45 s (bands at 37 k-points) and 76 s (bands at 181 k-points) on 16 vCPUs (Intel Xeon).", "r²SCAN+rVV10 single point with band energies (8 atoms, 54 k-points, bands at 16 k-points, spin-polarised): 1.9 min on 4 vCPUs (Intel Xeon).", "r²SCAN+rVV10+SOC single point with band energies (8 atoms, 54 k-points, bands at 16 k-points): 3.0 min on 16 vCPUs (Intel Xeon).", "Together these used 10 vCPU-hours."]}}